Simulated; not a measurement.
{"formula": "La2Pt4AgGa3", "space_group": "P-4m2", "property": "relaxed structure and formation energy", "method": {"name": "r²SCAN", "program": "our DFT code", "known_error": "On alloys and other crystals with few anions or none in our tests, it missed measured formation enthalpies by 0.05 eV per atom and volumes by 1.5% on average. Its competing phases and elements may have used any of our builds. Put on one zero, their energies agreed within 0.13 meV per atom in nine of ten, but about one magnetic run in fifty ended in another state."}, "notes": ["A learned potential took the relaxation's first steps, and DFT finished it. No distortion of lower symmetry was looked for, except any that an order of spins or orbitals brings, so the crystal may be unstable against one.", "The values with spin–orbit coupling rest on a further run, with no atom moved. All the others leave it out. In our tests on six compounds, our DFT code and VASP differed by 0.01 eV per atom on average in the coupling's effect on the formation energy.", "The hull is built from a list of measured and predicted phases of these elements, in the same method. Most of those were relaxed by a learned potential and then loosely by DFT, which in a few left the potential's cell as it was.", "In our tests the cohesive energies of 22 transition metals missed by 0.4 eV per atom on average, and a compound carries its elements' errors in proportion.", "The states at the Fermi level are averaged over about 0.1 eV.", "A label such as Pt1 counts that element's sites, in the structure's order.", "The formation energy is relative to double hcp La, fcc Pt, fcc Ag and α-Ga.", "Our list of phases has no other structure of this formula, so none was compared."], "structure": {"cell": {"a": 4.167, "c": 11.368}, "sites": [["La", "2g", 0, 0.5, 0.252], ["Pt", "1a", 0, 0, 0], ["Pt", "1b", 0.5, 0.5, 0], ["Pt", "2g", 0, 0.5, 0.6545], ["Ag", "1c", 0.5, 0.5, 0.5], ["Ga", "1d", 0, 0, 0.5], ["Ga", "2g", 0, 0.5, 0.8745]], "relaxed_in": "r²SCAN", "before_relaxation": {"source": "a calculated one from the Alexandria database", "space_group": "P-4m2", "cell": {"a": 4.154, "c": 11.665}, "sites": [["La", "2g", 0, 0.5, 0.2525], ["Pt", "1a", 0, 0, 0], ["Pt", "1b", 0.5, 0.5, 0], ["Pt", "2g", 0, 0.5, 0.6585], ["Ag", "1c", 0.5, 0.5, 0.5], ["Ga", "1d", 0, 0, 0.5], ["Ga", "2g", 0, 0.5, 0.874]]}}, "values": {"formation_energy_eV_per_atom": -0.952, "energy_above_hull_meV_per_atom": 33, "cohesive_energy_eV_per_atom": 5.15, "band_gap_eV": 0.0, "states_at_fermi_level_per_eV_per_atom": 0.39, "unenhanced_sommerfeld_coefficient_mJ_per_K2_per_mol_of_atoms": 0.91, "density_g_per_cm3": 11.57, "volume_Å3_per_atom": 19.74, "magnetic_order": "none", "formation_energy_with_spin_orbit_eV_per_atom": -0.932, "band_gap_with_spin_orbit_eV": 0.0, "states_at_fermi_level_with_spin_orbit_per_eV_per_atom": 0.39, "dimensions_of_bonding": 3, "is_polar": false, "nearest_neighbours_Å": {"Pt–Ga": 2.5, "Pt–Ag": 2.73, "La–Pt": 3.13}, "neighbours": {"La": "8 Pt (4 at 3.13 and 4 at 3.54 Å), 6 Ga (4 at 3.28 and 2 at 3.51 Å) and 2 Ag at 3.51 Å", "Pt1 and Pt2": "4 Ga at 2.53 Å, 4 Pt at 2.95 Å and 4 La at 3.54 Å [distorted cuboctahedron]", "Pt3": "3 Ga (1 at 2.50 and 2 at 2.73 Å), 2 Ag at 2.73 Å and 4 La at 3.13 Å", "Ag": "4 Pt at 2.73 Å, 4 Ga at 2.95 Å and 4 La at 3.51 Å [distorted cuboctahedron]", "Ga1": "4 Pt at 2.73 Å, 4 Ag at 2.95 Å and 4 La at 3.51 Å [distorted cuboctahedron]", "Ga2": "5 Pt (1 at 2.50 and 4 at 2.53 Å) and 4 La at 3.28 Å"}, "lowest_mixture_of_other_formulas": [{"formula": "LaPt2Ga2", "space_group": "P4/nmm", "share_of_atoms": 0.5, "formation_energy_eV_per_atom": -1.074, "structure_is_by_analogy": true}, {"formula": "LaPt2Ga", "space_group": "Pnma", "share_of_atoms": 0.4, "formation_energy_eV_per_atom": -1.121, "structure_is_from": "Alexandria"}, {"formula": "Ag", "share_of_atoms": 0.1}], "energy_above_that_mixture_meV_per_atom": 33}, "notes_on_the_results": {"notes": ["No lower state came from starting with parallel spins."]}, "run_times": {"relaxation_and_ground_state": ["The learned potential PET-MAD, first guess at the structure, which DFT may not use (10 atoms): 12 s on 4 vCPUs (Intel Xeon).", "Our DFT code, r²SCAN single point, 5 runs (10 atoms): from 26 s (50 k-points, spin-polarised) to 77 s (243 k-points, spin-polarised, light settings) on 4 vCPUs (Intel Xeon), summing to 3.8 min.", "Our DFT code, r²SCAN relaxation (10 atoms, 196 k-points, 6 steps): 65 s on 4 vCPUs (Intel Xeon).", "Our DFT code, r²SCAN single point with band energies (10 atoms, 256 k-points, bands at 121 k-points): 20 s on 16 vCPUs (Intel Xeon).", "Our DFT code, r²SCAN single point with density of states (10 atoms, 147 k-points, 1,176-point k-mesh for the density of states): 23 s on 16 vCPUs (Intel Xeon).", "Our DFT code, r²SCAN+SOC single point with density of states (10 atoms, 147 k-points, 1,176-point k-mesh for the density of states): 50 s on 16 vCPUs (Intel Xeon).", "Together these used 45 vCPU-minutes."]}}